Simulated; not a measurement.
{"formula": "Ag2Te", "space_group": "P2_12_12_1", "property": "Seebeck coefficient against doping and temperature", "of": {"carriers": "holes"}, "method": {"name": "Boltzmann equation at a constant relaxation time, on r²SCAN's bands with spin–orbit coupling", "program": "The DFT code and BoltzTraP2 26.3.1", "known_error": "In our tests on six undoped semimetals at 300 K, it had the wrong sign in four, and missed the measured coefficients by 9 to 177 μV/K. In later tests with the DFT code on ScAs and WSi₂, whose bands overlap by over 1 eV, it had the right signs, and missed their small coefficients by up to 7 μV/K. Our only test on a doped crystal whose bands overlap by over 0.1 eV in r²SCAN was Cu₃SbSe₄, which is really a semiconductor, and there it missed measured coefficients by up to 340 μV/K."}, "notes": ["BoltzTraP2 interpolated the bands from 358 k-points that symmetry leaves distinct, and misses further points near the edges by about 2 meV.", "Each mass is that of one parabolic band with as many holes and the same conductivity or Seebeck coefficient. Those are of the holes alone, and count the undoped crystal's own among them.", "The values without an axis are for grains of all orientations side by side.", "While one sign of carrier conducts, the coefficient depends on how the relaxation time changes with energy, and not on its length. The second set of values has scattering in proportion to the density of states, which in doped crystals missed measurements by more, nearly always falling short, and sometimes had the wrong sign. Among undoped semimetals it had the measured sign in CoSi, NbP, NbAs, TaAs and ScAs, but on r²SCAN's bands not in Fe₂VAl.", "Doping only moves the Fermi level in the static crystal's bands, which is crude at 10²¹ per cm³. Phonon drag and polarons are left out, and whether the crystal can be so doped or so heated isn't calculated.", "The remaining notes are on the crystal's structure and ground state.", "r²SCAN puts Cu's and Ag's filled d levels too high, so such a compound's gap is typically 0.6 to 1.1 eV too narrow, and can close."], "caution": "Some of these results are doubtful; see the notes after them.", "values": {"net_doping_per_cm3": [1e+18, 1e+19, 1e+20, 1e+21], "seebeck_coefficient_microvolt_per_K": {"300 K": [2, 8, 34, 34], "600 K": [-5, 5, 61, 67], "900 K": [-11, -1, 71, 93]}, "seebeck_coefficient_with_scattering_by_density_of_states_microvolt_per_K": {"300 K": [-36, -28, 0, 2], "600 K": [-55, -54, -25, 1], "900 K": [-57, -59, -52, -9]}, "seebeck_coefficient_by_axis_microvolt_per_K": {"a": {"300 K": [3, 10, 31, 42], "600 K": [-4, 5, 58, 81], "900 K": [-9, 0, 71, 110]}, "b": {"300 K": [-2, 2, 29, 36], "600 K": [-16, -7, 52, 66], "900 K": [-28, -19, 54, 90]}, "c": {"300 K": [9, 15, 42, 26], "600 K": [14, 24, 77, 54], "900 K": [18, 28, 94, 80]}}, "conductivity_over_relaxation_time_1e18_per_ohm_m_s": {"300 K": [4.9, 5.0, 7.2, 34], "600 K": [5.8, 5.8, 7.6, 34], "900 K": [7.1, 7.1, 8.2, 33]}, "conductivity_over_relaxation_time_by_axis_1e18_per_ohm_m_s": {"a": {"300 K": [4.3, 4.4, 6.5, 29], "600 K": [5.1, 5.1, 6.7, 30], "900 K": [6.3, 6.2, 7.2, 30]}, "b": {"300 K": [6.6, 6.6, 8.7, 39], "600 K": [7.7, 7.6, 9.1, 38], "900 K": [9.6, 9.4, 10, 37]}, "c": {"300 K": [3.9, 4.0, 6.4, 35], "600 K": [4.5, 4.6, 6.8, 33], "900 K": [5.5, 5.6, 7.3, 31]}}, "undoped_seebeck_coefficient_microvolt_per_K": {"300 K": 2, "600 K": -6, "900 K": -12}, "undoped_seebeck_coefficient_with_scattering_by_density_of_states_microvolt_per_K": {"300 K": -37, "600 K": -55, "900 K": -57}, "undoped_seebeck_coefficient_by_axis_microvolt_per_K": {"a": {"300 K": 2, "600 K": -5, "900 K": -10}, "b": {"300 K": -3, "600 K": -17, "900 K": -29}, "c": {"300 K": 9, "600 K": 13, "900 K": 17}}, "undoped_conductivity_over_relaxation_time_1e18_per_ohm_m_s": {"300 K": 4.9, "600 K": 5.8, "900 K": 7.1}, "undoped_conductivity_over_relaxation_time_by_axis_1e18_per_ohm_m_s": {"a": {"300 K": 4.3, "600 K": 5.1, "900 K": 6.3}, "b": {"300 K": 6.6, "600 K": 7.7, "900 K": 9.6}, "c": {"300 K": 3.9, "600 K": 4.5, "900 K": 5.5}}, "undoped_carriers_of_each_sign_per_cm3": {"300 K": 2e+19, "600 K": 2.7e+19, "900 K": 3.8e+19}, "fermi_level_below_the_valence_band_top_eV": {"300 K": [0.07, 0.09, 0.21, 0.51], "600 K": [0.06, 0.08, 0.19, 0.49], "900 K": [0.04, 0.05, 0.16, 0.47]}, "conductivity_mass_in_electron_masses": {"300 K": [0.34, 0.35, 0.43, 0.82], "600 K": [0.39, 0.39, 0.47, 0.83], "900 K": [0.47, 0.47, 0.53, 0.86]}, "seebeck_mass_in_electron_masses": {"300 K": [0.32, 0.32, 0.36, 1.1], "600 K": [0.35, 0.36, 0.42, 1.1], "900 K": [0.44, 0.45, 0.52, 1.1]}, "highest_power_factor_over_relaxation_time_1e10_W_per_m_K2_s": {"300 K": 4.0, "600 K": 15, "900 K": 28}, "doping_at_that_power_factor_per_cm3": {"300 K": 1e+21, "600 K": 1e+21, "900 K": 1e+21}, "seebeck_coefficient_at_that_power_factor_microvolt_per_K": {"300 K": 34, "600 K": 67, "900 K": 93}, "with_a_coefficient_of_at_least_100_microvolt_per_K": {"highest_power_factor_over_relaxation_time_1e10_W_per_m_K2_s": {"900 K": 26}, "doping_at_that_power_factor_per_cm3": {"900 K": 7e+20}, "seebeck_coefficient_at_that_power_factor_microvolt_per_K": {"900 K": 100}}, "overlap_of_these_bands_eV": 0.23}, "structure": {"cell": {"a": 4.503, "b": 7.761, "c": 7.94}, "sites": [["Ag", "4a", 0.1175, 0.1689, 0.0971], ["Ag", "4a", 0.1177, 0.1386, 0.7329], ["Te", "4a", 0.1021, 0.5352, 0.088]], "relaxed_in": "r²SCAN", "starting_structure": "a calculated one from the Alexandria database"}, "ground_state": {"method": "r²SCAN", "program": "dft", "energy_above_hull_meV_per_atom": 8, "magnetic_order": "none"}, "notes_on_the_results": {"notes": ["The undoped crystal's own electrons and holes change the coefficient by 10 μV/K or more up to 10²⁰ per cm³ at 300 K, up to 10²⁰ at 600 K and up to 10²⁰ at 900 K, and the second set's often at heavier doping and lower temperature too. Those values, of which some even have their sign reversed, hang on the overlap, and on giving electrons and holes the same relaxation time. r²SCAN can close a real gap. HSE06 gives these bands no gap.", "The bands have an overlap of 0.23 eV, against an overlap of 0.20 eV without spin–orbit coupling. A narrow gap or an overlap can change much with the method, and these results with it.", "Within 0.3 eV of their top, the valence bands have maxima at a point near k = (0.13, 0, 0) (2 valleys, in one spin–orbit branch) and at a point near k = (0, 0.08, 0) (2 valleys, in one spin–orbit branch, 0.23 eV lower). Here k is in the reciprocal axes of the conventional cell. Valleys with a barrier of under 15 meV between them count as one. Where the coupling parts the spins, a valley that is named for a point may lie beside it.", "If the real crystal has a gap, even HSE06 may leave it too narrow or closed, since the structure was relaxed without one, which can move the bonds that set it.", "The undoped values hang on the overlap, and the coefficient above all on the assumption that electrons and holes have the same relaxation time. At 300 K the two sets disagree even in its sign, so the bands alone don't settle it.", "The highest power factor is sought among the dopings of 10¹⁷ to 10²¹ per cm³ that give the coefficient the carriers' own sign, and leave the Fermi level within 0.5 eV of the overlap. At 300, 600 and 900 K it is still rising at one of those limits. At 300, 600 and 900 K its coefficient is under 100 μV/K in size, so the carriers' own conduction of heat would leave a poor thermoelectric.", "The remaining notes are on the crystal's structure and ground state.", "The crystal lies 8 meV per atom above another structure of this formula, one from our own calculations in space group P2_1/c."]}, "run_times": {"this_property": ["r²SCAN+SOC single point with band energies, 4 runs (12 atoms, 180 k-points): from 49 s (bands at 36 k-points) to 3.3 min (bands at 137 k-points) on 16 vCPUs (Intel Xeon), summing to 9.1 min.", "BoltzTraP2, band interpolation and Boltzmann transport (12 atoms, 16 bands, 358 irreducible k-points): 11 s on 4 vCPUs (Intel Xeon).", "BoltzTraP2, band interpolation and search for valleys (12 atoms, 16 bands, 358 irreducible k-points): 7 s on 4 vCPUs (Intel Xeon).", "Together these used 2.4 vCPU-hours."]}}